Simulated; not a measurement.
{"formula": "RbHg2UI6", "space_group": "R-3", "property": "Bader charges", "method": {"name": "r²SCAN+U (U = 1 eV on uranium), with Bader's analysis of the density", "program": "our DFT code", "known_error": "In our tests on over 100 crystals, our DFT code's and VASP's mean charges of an element differed by 0.01 e in the median, and by about 0.3 e at most, in perchlorates, where our DFT code's match a calculation with all the electrons."}, "notes": ["A Bader charge is not an oxidation state: in a salt it's usually smaller, and in an alloy it also counts how the atoms share the space.", "Our own script averages the atoms' charges, and gives any maximum of the density on a bond between two like atoms of a non-metal or metalloid to those atoms.", "The values leave out spin–orbit coupling.", "The remaining notes are on the crystal's structure and ground state.", "The ground state's moments on uranium are the spins alone, without the orbital moments that spin–orbit coupling brings. The real moments on uranium, and their order, may be quite different, or they may vanish.", "In our tests on UO₂, CeO₂ and CeF₃, the gap in r²SCAN+U was about 1 to 3 eV too narrow (against the measured gaps in Chen and Kaltsoyannis, J. Phys. Chem. C 126, 11426, 2022; Lukens et al., Chemical Science, 2023; and Itoh et al., Journal of Luminescence, 2009).", "r²SCAN+U can choose the wrong magnetic order, or give one to a crystal that really has none."], "values": {"mean_charges_e": {"Rb": 0.85, "Hg": 0.0, "U": 2.01, "I": -0.48}, "mean_basin_volumes_Å3": {"Rb": 30.9, "Hg": 47.5, "U": 20.7, "I": 51.4}}, "structure": {"cell": {"a": 9.607, "c": 17.904}, "sites": [["Rb", "3a", 0, 0, 0], ["Hg", "6c", 0, 0, 0.2134], ["U", "3b", 0, 0, 0.5], ["I", "18f", 0.0282, 0.2634, 0.5938]], "relaxed_in": "r²SCAN+U (U = 1 eV on uranium)", "starting_structure": "a calculated one from the Alexandria database"}, "ground_state": {"method": "r²SCAN+U", "program": "our DFT code", "energy_above_hull_meV_per_atom": 178, "magnetic_order": "antiferromagnetic"}, "notes_on_the_results": {"notes": ["The basins leave out 5% of the cell, where the density is under 0.001 electrons per bohr³."]}, "run_times": {"this_property": ["Our DFT code, r²SCAN+U single point with Bader charges (20 atoms, 40 k-points, spin-polarised): 2.5 min on 16 vCPUs (Intel Xeon)."]}}